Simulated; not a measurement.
{"material": "amorphous SiO₂/largely crystalline HfO₂ with an oxide layer of 75% Yb and 25% Ti", "family": "dipole layers between amorphous silica and largely crystalline hafnia", "design": {"dopant": "Ti", "codopant": "Yb", "share": 75}, "added_cations_1e14_per_cm2": {"Ti": 1.81, "Yb": 5.44}, "method": "Learned potentials made this structure. NEP89 quenched the two films, and PET-MAD relaxed them, and then, with every mass set to 25 u, melted the middle of the stack at 5000 K, held it at 3200 K for 4.5 ps, cooled it to 1400 K in 9 ps and then to 100 K, and relaxed it. r²SCAN in VASP at 420 eV (PAW, Γ point, dipole correction) then relaxed it for up to 12 steps, towards 0.12 eV/Å. Atoms tagged 0 stayed where the potentials put them, and those tagged 2 moved as one body. A threshold shift is the vacuum step of a blank, which is the same stack with a layer of HfO₂, less this stack's. The learned potential is poor for open 4f shells, so it melted Lu in place of Yb, and only the DFT relaxation tells the two apart. There Yb is trivalent, with its 4f electrons held in the core, so their levels are left out of the gap. Our DFT code has no PAW file of Eu, Gd or Yb with 4f in the core, so VASP calculated these cells. The undoped ones are our DFT code's.", "check_against_measurements": "This method missed its check: for six elements, differences between mean shifts were 0.32 V off, where 0.25 was allowed and predicting no change gives 0.44. That supports a large change's direction, and not its size. The other quantities are unchecked. Measured with Ti alone, in other stacks: about +0.25 V for 1 nm of its oxide (Maeng et al., Applied Physics Letters 96, 082905, 2010). No measured shift was compared for Yb.", "limits": "There is no silicon channel, gate metal or fixed charge, and the layer was put at the interface by hand. The potentials have no explicit long-range electrostatics. PET-MAD's energies favour large dipoles more than r²SCAN's do, so it probably exaggerates differences between layers. The slab's free faces can set its gap. The melt's height is fixed by an assumed volume for each oxide, which the added thickness mostly repeats.", "note": "This is one small glass. Its step scatters from glass to glass by 0.6 to 1.2 V, depending on the layer, so only the mean of many is a prediction. A state's shares are of its weight inside VASP's PAW spheres, and another division would give other shares.", "zero_of_the_shifts": "The blank only adds HfO₂ to HfO₂, which should shift nothing, yet its vacuum step lies 0.26 ± 0.05 V from that of the stack with no layer, for an unknown cause. So the zero of these shifts is unsure by about that much, and those from the blank were mostly more negative than the measured ones. This layer's mean shift is negative from the blank and positive from the stack with no layer, so the calculation doesn't show which way it moves a threshold.", "threshold_shift_of_all_cells_V": {"mean": -0.137, "standard_error": 0.068, "cells": 126, "mean_from_the_stack_with_no_layer": 0.123}, "r2SCAN": {"vacuum_step_hafnia_less_silica_eV": -1.432, "slab_gap_eV": 2.993, "highest_filled_state_shares": {"O": 0.9, "Si": 0.0, "Hf": 0.1, "Yb": 0.0, "Ti": 0.0}, "lowest_empty_state_shares": {"O": 0.1, "Si": 0.01, "Hf": 0.01, "Yb": 0.04, "Ti": 0.84}, "threshold_shift_V": -0.088, "largest_force_left_eV_per_angstrom": 1.364, "dopants": {"Ti": {"effective_coordination_number": 4.99, "oxygen_bond_angstrom": 1.927, "share_of_its_oxygens_on_Si": 0.55, "share_of_its_oxygens_on_Hf": 0.45}, "Yb": {"effective_coordination_number": 4.92, "oxygen_bond_angstrom": 2.176, "share_of_its_oxygens_on_Si": 0.48, "share_of_its_oxygens_on_Hf": 0.57}}, "Si_O_Si_bridges": 40, "oxygens_on_one_Si": 16, "O_O_bonds": 0}, "structure_from_the_learned_potentials": {"cell_angstrom": [10.5, 10.5, 29.0], "elements": "O Si O Si O O O Si O O Si Si O O Si Si O Si O Si O O O O O O Si O O Si Si O Si O O O O O O O O O Si O Si Si Si Si O O O O O O O O Si Si O O O O Si Si O O Si O O O O Si O O Hf O Hf O O O O O O O Hf Hf O Hf O O O O O O O O O O O Hf O Hf O O O Hf Hf O Hf O Hf O O O O Hf O O O O O Hf Hf Hf O Hf O Hf O O O O O Hf Hf O Hf Hf Hf O Hf O Hf O Yb O O O O Ti Yb Ti Yb O O Yb O O Yb O Yb O O O O", "tags": "100110101110011100010110001110011100100000011001011110001000101100111110121121111111111222122111222222212111222122212121222111112221211222211122111111111111111111111", "positions_angstrom": [[8.086, 1.586, 15.122], [8.084, 5.656, 6.547], [2.458, 1.23, 7.744], [0.708, 0.682, 12.306], [4.341, 6.402, 9.93], [4.621, 7.228, 5.452], [2.432, 2.907, 9.893], [8.967, 0.831, 7.132], [3.454, 5.953, 12.413], [4.483, 0.148, 11.353], [2.446, 3.141, 11.524], [7.81, 8.662, 6.749], [7.625, 8.585, 8.382], [7.409, 8.25, 13.426], [1.875, 6.036, 11.969], [7.881, 8.566, 9.97], [8.011, 5.58, 8.176], [2.859, 3.557, 5.714], [8.404, 7.239, 6.22], [5.793, 8.375, 13.566], [5.014, 1.647, 7.19], [8.899, 6.052, 13.056], [1.89, 1.82, 12.376], [6.356, 9.006, 6.117], [0.539, 3.223, 7.912], [4.599, 8.04, 7.916], [5.683, 0.064, 10.332], [9.092, 4.627, 10.363], [5.132, 7.855, 12.156], [5.016, 5.669, 5.866], [3.93, 6.607, 8.342], [6.82, 9.471, 10.795], [1.228, 7.37, 9.17], [1.509, 4.464, 11.784], [9.648, 1.973, 6.183], [4.716, 5.544, 7.444], [0.534, 0.527, 10.72], [10.43, 6.488, 8.9], [6.643, 5.344, 5.782], [5.637, 10.237, 8.706], [2.336, 6.854, 8.1], [2.965, 3.714, 7.326], [6.07, 1.26, 8.337], [8.055, 6.987, 10.341], [4.771, 6.415, 11.501], [10.417, 3.417, 6.393], [4.815, 8.59, 6.386], [0.062, 3.57, 15.896], [9.85, 0.458, 8.426], [9.309, 9.205, 10.368], [7.825, 2.786, 12.817], [1.343, 9.83, 12.954], [1.728, 6.975, 10.669], [3.967, 4.629, 5.119], [7.546, 1.38, 7.69], [0.984, 8.976, 8.991], [8.886, 2.212, 13.834], [3.644, 0.997, 6.601], [3.87, 9.921, 6.171], [9.304, 4.615, 6.162], [5.793, 5.285, 11.977], [1.226, 3.705, 5.411], [8.972, 5.895, 9.438], [8.557, 7.258, 13.975], [8.76, 9.914, 6.344], [3.258, 1.998, 5.355], [10.431, 10.048, 9.593], [5.278, 7.469, 14.845], [6.116, 1.682, 9.929], [1.138, 6.862, 13.138], [9.812, 8.24, 14.522], [2.073, 2.758, 8.278], [2.324, 7.947, 15.334], [3.234, 9.146, 22.059], [10.22, 3.154, 19.267], [3.026, 5.393, 18.18], [1.482, 8.032, 22.344], [1.539, 7.588, 20.13], [5.018, 0.233, 19.447], [4.773, 5.467, 20.049], [8.38, 7.774, 20.355], [10.218, 5.074, 19.252], [4.985, 2.676, 20.159], [3.119, 0.179, 14.998], [3.215, 1.131, 19.626], [2.154, 6.214, 16.579], [9.738, 3.449, 14.502], [10.233, 0.119, 23.447], [8.481, 4.217, 23.873], [4.98, 4.216, 23.881], [7.919, 9.479, 17.233], [8.484, 1.411, 23.822], [1.484, 9.471, 23.871], [5.105, 8.092, 20.142], [6.979, 1.757, 17.722], [1.484, 2.645, 20.167], [10.232, 9.147, 22.058], [8.481, 9.469, 23.873], [4.982, 6.659, 23.823], [3.234, 5.366, 23.449], [10.229, 1.369, 21.862], [3.234, 0.116, 23.45], [1.479, 6.661, 23.816], [8.528, 2.551, 20.198], [1.478, 1.412, 23.82], [9.936, 0.063, 20.158], [10.09, 6.937, 19.666], [5.339, 9.852, 14.033], [6.732, 0.117, 23.449], [3.235, 3.897, 22.058], [8.48, 2.781, 22.347], [0.512, 7.221, 17.541], [6.728, 3.898, 22.06], [3.234, 1.37, 21.867], [4.983, 9.468, 23.876], [2.934, 1.686, 16.242], [6.727, 6.62, 21.867], [5.936, 4.426, 17.369], [6.73, 9.148, 22.057], [10.24, 1.155, 18.602], [10.232, 6.619, 21.863], [8.481, 8.032, 22.347], [6.731, 5.366, 23.451], [1.436, 9.201, 18.108], [5.649, 8.034, 17.472], [9.283, 8.112, 16.754], [7.91, 10.314, 19.786], [6.935, 8.501, 19.01], [1.485, 4.219, 23.873], [3.233, 6.62, 21.866], [4.986, 1.41, 23.825], [9.655, 3.167, 17.191], [8.484, 6.658, 23.817], [3.541, 6.951, 19.693], [4.55, 4.115, 18.734], [10.233, 3.895, 22.058], [4.982, 8.03, 22.348], [1.484, 2.781, 22.346], [10.233, 5.367, 23.446], [4.479, 2.519, 15.003], [6.627, 1.396, 19.67], [10.069, 8.955, 18.974], [4.981, 2.78, 22.35], [6.731, 1.372, 21.865], [6.438, 2.859, 15.926], [0.142, 9.744, 16.573], [3.426, 2.517, 18.054], [0.705, 5.024, 16.03], [1.215, 2.418, 15.817], [4.45, 4.476, 13.924], [6.359, 6.347, 16.42], [1.1, 8.399, 14.058], [8.93, 0.822, 16.951], [9.925, 1.134, 13.163], [6.074, 4.635, 14.663], [7.822, 4.673, 11.98], [8.188, 6.81, 15.506], [3.408, 5.187, 15.172], [4.081, 0.944, 13.231], [3.832, 3.229, 12.411], [4.194, 8.998, 16.083], [3.017, 7.914, 17.8], [8.117, 7.026, 18.071], [2.895, 0.106, 17.593], [1.625, 10.322, 19.875]]}, "structure_after_r2SCAN": {"cell_angstrom": [10.5, 10.5, 29.0], "elements": "O Si O Si O O O Si O O Si Si O O Si Si O Si O Si O O O O O O Si O O Si Si O Si O O O O O O O O O Si O Si Si Si Si O O O O O O O O Si Si O O O O Si Si O O Si O O O O Si O O Hf O Hf O O O O O O O Hf Hf O Hf O O O O O O O O O O O Hf O Hf O O O Hf Hf O Hf O Hf O O O O Hf O O O O O Hf Hf Hf O Hf O Hf O O O O O Hf Hf O Hf Hf Hf O Hf O Hf O Yb O O O O Ti Yb Ti Yb O O Yb O O Yb O Yb O O O O", "tags": "100110101110011100010110001110011100100000011001011110001000101100111110121121111111111222122111222222212111222122212121222111112221211222211122111111111111111111111", "positions_angstrom": [[8.086, 1.356, 14.807], [8.084, 5.656, 6.547], [2.458, 1.23, 7.744], [0.799, 0.616, 12.18], [4.354, 6.332, 9.884], [4.621, 7.228, 5.452], [2.409, 2.963, 9.896], [8.967, 0.831, 7.132], [3.508, 6.019, 12.355], [4.485, 0.076, 11.284], [2.423, 3.183, 11.53], [7.81, 8.662, 6.749], [7.625, 8.585, 8.382], [7.571, 8.095, 13.126], [1.851, 6.141, 12.082], [7.933, 8.574, 9.967], [8.011, 5.58, 8.176], [2.859, 3.557, 5.714], [8.404, 7.239, 6.22], [5.976, 8.204, 13.372], [5.014, 1.647, 7.19], [9.178, 5.983, 12.724], [1.915, 1.824, 12.355], [6.356, 9.006, 6.117], [0.539, 3.223, 7.912], [4.599, 8.04, 7.916], [5.72, 0.061, 10.308], [9.068, 4.544, 10.274], [5.225, 7.891, 11.941], [5.016, 5.669, 5.866], [3.93, 6.607, 8.342], [6.889, 9.523, 10.778], [1.231, 7.369, 9.188], [1.554, 4.526, 11.891], [9.648, 1.973, 6.183], [4.716, 5.544, 7.444], [0.68, 0.579, 10.582], [10.43, 6.488, 8.9], [6.643, 5.344, 5.782], [5.637, 10.237, 8.706], [2.336, 6.854, 8.1], [2.965, 3.714, 7.326], [6.07, 1.26, 8.337], [8.094, 6.987, 10.322], [4.794, 6.444, 11.408], [10.417, 3.417, 6.393], [4.815, 8.59, 6.386], [0.133, 3.271, 15.574], [9.85, 0.458, 8.426], [9.35, 9.234, 10.378], [7.854, 2.576, 12.482], [1.403, 9.746, 12.76], [1.715, 6.978, 10.696], [3.967, 4.629, 5.119], [7.546, 1.38, 7.69], [0.984, 8.976, 8.991], [8.878, 2.013, 13.537], [3.644, 0.997, 6.601], [3.87, 9.921, 6.171], [9.304, 4.615, 6.162], [5.81, 5.317, 11.963], [1.226, 3.705, 5.411], [8.99, 5.875, 9.426], [8.814, 7.179, 13.656], [8.76, 9.914, 6.344], [3.258, 1.998, 5.355], [10.465, 10.063, 9.573], [5.516, 7.121, 14.529], [6.106, 1.686, 9.926], [1.28, 6.994, 13.289], [9.898, 8.248, 14.292], [2.073, 2.758, 8.278], [2.617, 7.632, 15.287], [3.413, 8.813, 21.647], [10.376, 2.858, 18.927], [3.074, 4.973, 17.929], [1.66, 7.699, 21.933], [1.7, 7.313, 19.721], [5.255, -0.151, 19.112], [4.996, 5.047, 19.652], [8.585, 7.498, 19.944], [10.437, 4.77, 18.882], [5.13, 2.3, 19.77], [2.866, -0.36, 14.704], [3.45, 0.728, 19.29], [2.314, 5.842, 16.273], [9.737, 3.242, 14.216], [10.411, -0.214, 23.036], [8.66, 3.883, 23.462], [5.158, 3.883, 23.469], [8.171, 9.212, 16.818], [8.662, 1.077, 23.41], [1.663, 9.137, 23.459], [5.302, 7.689, 19.767], [7.114, 1.459, 17.383], [1.63, 2.317, 19.809], [10.41, 8.813, 21.646], [8.659, 9.135, 23.461], [5.16, 6.326, 23.412], [3.412, 5.033, 23.038], [10.408, 1.036, 21.451], [3.413, -0.218, 23.038], [1.658, 6.327, 23.404], [8.669, 2.258, 19.808], [1.656, 1.079, 23.408], [10.172, -0.28, 19.721], [10.261, 6.619, 19.254], [5.401, 9.609, 13.974], [6.911, -0.216, 23.038], [3.413, 3.563, 21.647], [8.659, 2.448, 21.936], [0.7, 6.852, 17.206], [6.907, 3.564, 21.648], [3.412, 1.036, 21.456], [5.161, 9.134, 23.465], [2.866, 1.167, 16.005], [6.905, 6.287, 21.456], [5.99, 4.08, 17.021], [6.908, 8.815, 21.646], [10.413, 0.872, 18.195], [10.41, 6.285, 21.451], [8.659, 7.699, 21.935], [6.909, 5.032, 23.04], [1.74, 8.698, 17.834], [5.911, 7.732, 17.116], [9.489, 7.835, 16.398], [8.121, 10.019, 19.359], [7.11, 8.204, 18.677], [1.663, 3.885, 23.461], [3.412, 6.286, 21.454], [5.164, 1.077, 23.414], [9.728, 2.955, 16.897], [8.662, 6.324, 23.405], [3.737, 6.504, 19.376], [4.61, 3.723, 18.354], [10.412, 3.561, 21.646], [5.16, 7.696, 21.937], [1.662, 2.447, 21.934], [10.412, 5.033, 23.035], [4.463, 1.808, 14.995], [6.822, 1.072, 19.332], [10.263, 8.653, 18.476], [5.16, 2.446, 21.938], [6.909, 1.038, 21.454], [6.391, 2.507, 15.596], [0.666, 9.274, 16.052], [3.456, 2.092, 17.758], [0.914, 4.652, 15.652], [1.166, 2.0, 15.543], [4.615, 4.598, 13.477], [6.622, 5.996, 16.121], [1.309, 8.659, 14.321], [8.947, 0.666, 16.637], [9.936, 0.942, 12.942], [6.213, 4.262, 14.322], [7.874, 4.578, 11.913], [8.398, 6.573, 15.135], [3.65, 4.959, 14.967], [4.025, 0.642, 13.175], [3.874, 3.227, 12.363], [4.381, 8.647, 15.845], [3.323, 7.466, 17.603], [8.292, 6.734, 17.688], [3.182, -0.387, 17.321], [1.789, 9.984, 19.497]]}, "run_times": ["melt and quench of 2 cells with the learned potential PET-MAD, 64 runs (165 atoms): 2,220 to 6,643 s each on 4 vCPUs (AMD EPYC, Intel Xeon).", "r²SCAN relaxation in VASP, 127 runs (165 atoms): 1,233 to 15,288 s each on 16 vCPUs (AMD EPYC, Intel Xeon).", "HSE06 single point in VASP, 4 runs (165 atoms): 1,239 to 1,842 s each on 16 vCPUs (AMD EPYC, Intel Xeon)."]}